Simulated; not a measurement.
{"formula": "C15H21NO3", "space_group": "P2_1", "property": "orbital make-up of the electronic states", "method": {"name": "r²SCAN+rVV10, with Löwdin's projections of the states", "program": "our DFT code", "known_error": "In our tests on 61 crystals, our DFT code and VASP agreed within 0.05 eV on a centre and 1 point on a share nine times in ten, but another choice of orbitals often changes a share by 10 to 60% of itself, and typically moves a centre by 0.1 eV, or by 0.3 for an early metal's d and 0.7 for a metal's p."}, "notes": ["Our DFT code projects the states on free atoms' orbitals, made orthogonal by Löwdin's method, and our own script averages over energy, so counts and shares are approximate.", "A shell's centre is the mean energy of the middle 80% of its filled states, over all its element's atoms, and its marks are the means around their 10% and 90% points. Its count includes its share of the bonds, so a formally empty shell has one too.", "Energies are from the valence-band top, and states are counted down to −12 eV. A shell may have gaps between its marks, so its centre is a mean and needn't be a level. Weight in a distant band can pull a mark far out, and the centre too.", "The shares of the highest filled and the lowest empty state are means over any states that are degenerate with them. Those within 0.3 eV can differ, since a flatter band nearby can outweigh that state.", "The rest of the states lies in shells that aren't named, such as most elements' outer s, or in no orbital, as between the atoms.", "The remaining notes are on the crystal's structure and ground state.", "In a crystal of molecules, the gap in r²SCAN+rVV10 was typically 35 to 45% narrower than by G₀W₀ in our tests."], "caution": "Some of these results are doubtful; see the notes after them.", "values": {"filled_shells": {"C 2p": {"electrons_per_atom": 2.8, "centre_eV": -5.42, "lower_mark_eV": -9.3, "upper_mark_eV": -2.0}, "H 1s": {"electrons_per_atom": 0.7, "centre_eV": -5.54, "lower_mark_eV": -10.0, "upper_mark_eV": -2.5}, "O 2p": {"electrons_per_atom": 4.3, "centre_eV": -4.6, "lower_mark_eV": -8.6, "upper_mark_eV": -1.1}, "N 2p": {"electrons_per_atom": 3.5, "centre_eV": -3.84, "lower_mark_eV": -9.1, "upper_mark_eV": -0.2}}, "shares_within_0.3_eV_of_the_valence_band_top_percent": {"C 2p": 45, "O 2p": 24, "N 2p": 19, "H 1s": 9, "the rest": 3}, "shares_within_0.3_eV_of_the_conduction_band_bottom_percent": {"C 2p": 87, "H 1s": 4, "O 2p": 1, "the rest": 9}, "shares_of_the_highest_filled_state_percent": {"C 2p": 53, "O 2p": 29, "N 2p": 10, "H 1s": 6, "the rest": 2}, "shares_of_the_lowest_empty_state_percent": {"C 2p": 86, "H 1s": 4, "O 2p": 1, "the rest": 10}}, "structure": {"cell": {"a": 9.224, "b": 4.889, "c": 14.245, "beta": 95.91}, "sites": [["C", "2a", 0.0035, 0, 0.0915], ["C", "2a", 0.0168, 0.778, 0.2341], ["C", "2a", 0.027, 0.4317, 0.3644], ["C", "2a", 0.0996, 0.5808, 0.2997], ["C", "2a", 0.1035, 0.2505, 0.4262], ["C", "2a", 0.1462, 0.2175, 0.7757], ["C", "2a", 0.1609, 0.4713, 0.9184], ["C", "2a", 0.1893, 0.1848, 0.6761], ["C", "2a", 0.2491, 0.5489, 0.3], ["C", "2a", 0.2531, 0.217, 0.4255], ["C", "2a", 0.3264, 0.3696, 0.3625], ["C", "2a", 0.3787, 0.4132, 0.8427], ["C", "2a", 0.3783, 0.1453, 0.1263], ["C", "2a", 0.4482, 0.6483, 0.591], ["C", "2a", 0.4573, 0.6805, 0.8681], ["H", "2a", 0.0371, 0.1948, 0.1258], ["H", "2a", 0.0307, 0.9856, 0.264], ["H", "2a", 0.0423, -0.006, 0.0217], ["H", "2a", 0.0449, 0.1331, 0.4746], ["H", "2a", 0.1579, 0.368, 0.6343], ["H", "2a", 0.1652, 0.0199, 0.813], ["H", "2a", 0.1915, 0.291, 0.9627], ["H", "2a", 0.2085, 0.6506, 0.9558], ["H", "2a", 0.3053, 0.1476, 0.6742], ["H", "2a", 0.3065, 0.6613, 0.2497], ["H", "2a", 0.3093, 0.0729, 0.4741], ["H", "2a", 0.3214, 0.3366, 0.1078], ["H", "2a", 0.3353, 0.6693, 0.6057], ["H", "2a", 0.3396, -0.0086, 0.0739], ["H", "2a", 0.3445, 0.0795, 0.194], ["H", "2a", 0.4094, 0.2587, 0.8979], ["H", "2a", 0.4182, 0.3367, 0.7779], ["H", "2a", 0.4217, 0.8316, 0.8141], ["H", "2a", 0.4271, 0.7593, 0.9354], ["H", "2a", 0.4545, 0.6693, 0.515], ["H", "2a", 0.4903, 0.4466, 0.6138], ["O", "2a", 0.0717, 0.7791, 0.1445], ["O", "2a", 0.1202, 0.9495, 0.6315], ["O", "2a", 0.4736, 0.3595, 0.3573], ["N", "2a", 0.2202, 0.4446, 0.8274]], "relaxed_in": "r²SCAN+rVV10", "starting_structure": "a measured one from the Crystallography Open Database"}, "ground_state": {"method": "r²SCAN+rVV10", "program": "our DFT code", "energy_above_hull_meV_per_atom": 184, "magnetic_order": "none"}, "notes_on_the_results": {"notes": ["What a shell has below the lowest energy that is counted, as in the 2s bands of N, O and F, is left out, so its count can be short. That limit may run through a band here, so the marks and centres of H 1s may depend on it."]}, "run_times": {"this_property": ["Our DFT code, r²SCAN+rVV10 single point with density of states (80 atoms, 45 k-points, 288-point k-mesh for the density of states): 3.8 min on 16 vCPUs (AMD EPYC)."]}}